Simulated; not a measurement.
{"formula": "TlLaSe2", "space_group": "P6_3/mmc", "property": "refractive index and optical absorption", "method": {"name": "r²SCAN+rVV10 by independent particles, moved to HSE06's gap, without excitons, local fields, phonons or spin–orbit coupling", "program": "dft", "known_error": "In our tests on 54 crystals with direct gaps over 1.2 eV, it missed the refractive index measured below the gap by 3% on average, while Abbe numbers were about a quarter too high, and absorption near the edge was often only half the measured."}, "notes": ["If p, d or f levels of Tl form a band edge, spin–orbit coupling mixes them, which can brighten a weak or forbidden transition, though not one that parity forbids, and can shrink the spread between polarisations. r²SCAN+rVV10 misplaces the f levels of La, so the transitions from or to them are unreliable.", "The onsets share the error of HSE06's gap. In our tests on 150 semiconductors to which it gave 1 to 4 eV, HSE06 missed the measured gap by 0.3 eV on average, and was up to about 1 eV too narrow in ionic ones.", "The remaining notes are on the crystal's structure and ground state.", "The gap in r²SCAN+rVV10 is typically 20 to 30% too narrow, by our tests.", "With spin–orbit coupling a gap in r²SCAN+rVV10 is usually too narrow, so it needn't be nearer the real one than the gap without."], "caution": "Some of these results are doubtful; see the notes after them.", "structure": {"cell": {"a": 4.373, "c": 15.337}, "sites": [["Tl", "2c", "1/3", "2/3", 0.25], ["La", "2a", 0, 0, 0], ["Se", "4f", "1/3", "2/3", 0.6071]], "relaxed_in": "r²SCAN+rVV10", "starting_structure": "a calculated one from the Alexandria database"}, "values": {"refractive_index_at_long_wavelengths": 2.65, "electronic_permittivity": 7.0, "refractive_index_at_589_nm": 2.88, "refractive_index_at_589_nm_by_polarisation": {"across c": 2.87, "along c": 2.9}, "birefringence_at_long_wavelengths": 0.024, "birefringence_at_589_nm": 0.031, "abbe_number": null, "onset_of_direct_absorption_at_1_per_μm_eV": 3.08, "onset_above_band_gap_eV": 0.88, "onset_of_direct_absorption_at_10_per_μm_eV": 3.54, "direct_absorption_at_589_nm_per_μm": 0, "efficiency_of_an_ideal_solar_cell_0.5_μm_thick_by_direct_absorption_percent": 2.8}, "ground_state": {"method": "r²SCAN+rVV10", "program": "dft", "energy_above_hull_meV_per_atom": 7, "magnetic_order": "none"}, "notes_on_the_results": {"notes": ["Every transition is moved up by 0.35 eV, which makes the least direct gap 2.80 eV, as in HSE06. The band gap in HSE06 is 2.20 eV, and without phonons nothing is absorbed between the two.", "The transition across r²SCAN+rVV10's least direct gap, at M, is weak: its Kane energy 2|p|²/m is 0.03 eV, as a mean over polarisations (0.05 across c and 0.00 along c). The first transition at that point whose mean Kane energy is 1 eV or more lies 0.87 eV higher.", "Some polarisation reaches 1 per μm at 3.02 eV, and at 3.17 eV all of them do, a spread of 0.15 eV. By axis, it is first reached at 3.17 eV across c and 3.02 eV along c.", "Up to 10 eV, the mean ε₂, smoothed by 0.1 eV, has peaks of 13 at 3.9 eV, 15 at 5.4 eV and 2.9 at 7.8 eV.", "The mean index rises by 0.2148 from 656 to 486 nm, for an Abbe number of 8.8, which doesn't count, since with phonons the crystal would absorb some of that light across its indirect gap.", "Sunlight (AM1.5G) offers 10.6 mA/cm² above the band gap of 2.20 eV, of which a film 500 nm thick on a mirror, with no reflection at its front, absorbs 1.7 by direct transitions. With only the radiative loss of a perfect absorber with that gap, a film's efficiency would be 2.8%. With so indirect a gap a real film also absorbs with a phonon's help, as silicon does, and could be far more efficient.", "The remaining notes are on the crystal's structure and ground state.", "The crystal lies 7 meV per atom above another structure of this formula, one built by analogy with a form of TlPrSe₂, in space group R-3m."]}, "run_times": {"this_property": ["HSE06 single point with band energies (8 atoms, 54 k-points, bands at 4 k-points): 42 s on 16 vCPUs (Intel Xeon).", "r²SCAN+rVV10 single point with independent-particle optics (8 atoms, 98 k-points, 125 bands, k·p interpolation between the k-points): 31 s on 4 vCPUs (AMD EPYC).", "r²SCAN+rVV10 single point with independent-particle optics (8 atoms, 98 k-points, 1 k-point for the optics, 40 empty bands): 11 s on 4 vCPUs (AMD EPYC).", "Together these used 14 vCPU-minutes."]}}